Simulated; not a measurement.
{"formula": "VCoAl2", "space_group": "P4/mmm", "property": "Bader charges", "method": {"name": "r²SCAN, with Bader's analysis of the density", "program": "our DFT code", "known_error": "In our tests on over 100 crystals, our DFT code's and VASP's mean charges of an element differed by 0.01 e in the median, and by about 0.3 e at most, in perchlorates, where our DFT code's match a calculation with all the electrons."}, "notes": ["A Bader charge is not an oxidation state: in a salt it's usually smaller, and in an alloy it also counts how the atoms share the space.", "Our own script averages the atoms' charges, and gives any maximum of the density on a bond between two like atoms of a non-metal or metalloid to those atoms.", "Electrons between the atoms, as in an electride, count as an atom's unless the density has a maximum there.", "The remaining notes are on the crystal's structure and ground state.", "r²SCAN puts the magnetic metals Cr, Fe and Co too low in energy beside many of their compounds, so one that has been made can seem unstable, most of all where that element is among its competing phases."], "caution": "The crystal's structure or ground state is in some doubt; see the notes after the results.", "values": {"mean_charges_e": {"V": 0.1, "Co": -2.47, "Al": 1.19}, "mean_basin_volumes_Å3": {"V": 14.2, "Co": 19.4, "Al": 8.7}}, "structure": {"cell": {"a": 2.771, "c": 6.628}, "sites": [["V", "1a", 0, 0, 0], ["Co", "1b", 0, 0, 0.5], ["Al", "2h", 0.5, 0.5, 0.2833]], "relaxed_in": "r²SCAN", "starting_structure": "a calculated one from the Alexandria database"}, "ground_state": {"method": "r²SCAN", "program": "our DFT code", "energy_above_hull_meV_per_atom": 53, "magnetic_order": "antiferromagnetic"}, "repeats": [{"of": "Bader's analysis", "report": ["The program critic2 divided VASP's r²SCAN density of our DFT code's structure among the atoms by Bader's method.", "Bader charges, in e, as each element's mean: V +0.10, Co −2.48 and Al +1.19."]}], "notes_on_the_results": {"notes": ["The remaining notes are on the crystal's structure and ground state.", "DFT often gives a metal weak moments that the real one lacks, so this one's may not be real.", "In its magnetic order, a distortion strains the crystal by up to 0.3%, which is averaged out in the structure that is given."]}, "run_times": {"this_property": ["Our DFT code, r²SCAN single point with Bader charges (8 atoms, 2,250 k-points, spin-polarised): 66 s on 16 vCPUs (AMD EPYC)."]}}